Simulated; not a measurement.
{"formula": "Gd2Zr2O5Se2", "space_group": "I4/mmm", "property": "Mössbauer parameters", "of": {"nucleus": "155Gd"}, "method": {"name": "r²SCAN", "program": "dft", "known_error": "In our tests its isomer shifts missed 17 measured ones by 0.02 mm/s on average, of a range of 0.7."}, "notes": ["The parameters are for atoms at rest. Velocities are for the γ ray of 86.5 keV. The coupling is eQVzz, for the ground level's tabulated quadrupole moment Q of +1270 mb (Stone, IAEA, INDC(NDS)-0833, 2021).", "The isomer shift is against a source in SmPd₃, from the density at the nucleus by a straight line that is fitted to the measured shifts of 17 sites. Thirteen of those sites are in closely related silicides, and none is in an oxide. In our tests on three metals, Vzz was 0.4 to 1.6 times the measured one.", "Spin–orbit coupling is left out, which can move the gradients at and beside Gd. In our tests it moved some heavy elements' by next to nothing, and Bi's in Bi₂Se₃ by over half.", "The gradients are those of the magnetic state, whose order, uneven filling of the orbitals or slight distortion can give a site a gradient or an asymmetry that the structure's symmetry forbids.", "The remaining notes are on the crystal's structure and ground state.", "The gap in r²SCAN is typically 20 to 30% too narrow, by our tests.", "r²SCAN can choose the wrong magnetic order, or give one to a crystal that really has none."], "values": {"sites": {"Gd": {"isomer_shift_mm_per_s": 0.62, "quadrupole_coupling_mm_per_s": 2.57, "Vzz_1e21_V_per_m2": 5.83, "asymmetry": 0.0, "Vzz_axis": "along c"}}}, "structure": {"cell": {"a": 3.983, "c": 24.544}, "sites": [["Gd", "4e", 0, 0, 0.3335], ["Zr", "4e", 0, 0, 0.0797], ["O", "2a", 0, 0, 0], ["O", "8g", 0, 0.5, 0.1034], ["Se", "4e", 0, 0, 0.2064]], "relaxed_in": "r²SCAN", "starting_structure": "a calculated one from the Alexandria database"}, "ground_state": {"method": "r²SCAN", "program": "dft", "energy_above_hull_meV_per_atom": 25, "magnetic_order": "antiferromagnetic"}, "notes_on_the_results": {"notes": ["No hyperfine field is given, since in our tests at Eu and Gd its contact part was 3 to 8 times the whole measured field."]}, "run_times": {"this_property": ["r²SCAN single point with electric field gradients (22 atoms, 100 k-points, spin-polarised): 86 s on 16 vCPUs (Intel Xeon)."]}}